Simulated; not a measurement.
{"formula": "LiEuBr4", "space_group": "I4_1/a", "property": "Bader charges", "method": {"name": "r²SCAN+rVV10, with Bader's analysis of the density", "program": "our DFT code", "known_error": "In our tests on over 100 crystals, our DFT code's and VASP's mean charges of an element differed by 0.01 e in the median, and by about 0.3 e at most, in perchlorates, where our DFT code's match a calculation with all the electrons."}, "notes": ["A Bader charge is not an oxidation state: in a salt it's usually smaller, and in an alloy it also counts how the atoms share the space.", "Our own script averages the atoms' charges, and gives any maximum of the density on a bond between two like atoms of a non-metal or metalloid to those atoms.", "Electrons between the atoms, as in an electride, count as an atom's unless the density has a maximum there.", "The remaining notes are on the crystal's structure and ground state.", "r²SCAN can make the volume of a compound of divalent Eu 5% too small. It also binds trivalent Eu too weakly, by about 0.6 eV for each Eu atom beyond its usual error, in our test against measurement."], "caution": "The crystal's structure or ground state is in some doubt; see the notes after the results.", "values": {"mean_charges_e": {"Li": 0.9, "Eu": 1.86, "Br": -0.69}, "mean_basin_volumes_Å3": {"Li": 3.9, "Eu": 18.2, "Br": 36.1}}, "structure": {"origin_choice": 2, "cell": {"a": 6.918, "c": 13.931}, "sites": [["Li", "4a", 0, 0.25, 0.125], ["Eu", "4b", 0, 0.25, 0.625], ["Br", "16f", 0.1717, 0.024, 0.7916]], "relaxed_in": "r²SCAN+rVV10", "starting_structure": "a calculated one, made by putting other elements into a structure from the Materials Project or the Crystallography Open Database and relaxing it with the learned potential PET-OMat"}, "ground_state": {"method": "r²SCAN+rVV10", "program": "our DFT code", "energy_above_hull_meV_per_atom": 32, "magnetic_order": "ferromagnetic"}, "notes_on_the_results": {"notes": ["The remaining notes are on the crystal's structure and ground state.", "Its Eu has a moment of about 6 μB, which marks it as trivalent, or nearly so. The real trivalent ion has no moment in its ground state, since its orbital moment, which is left out here, cancels its spin. r²SCAN+rVV10 also puts its one empty majority-spin 4f level at or just above the Fermi level, which closes any real gap or makes it far too narrow.", "r²SCAN puts europium's filled 4f states too high, which often closes a gap, and then makes its magnetic order unreliable. In that functional the crystal's electrons nearly fill whole bands, so the real one may well be a semiconductor.", "r²SCAN+rVV10 can choose the wrong magnetic order in a metal."]}, "run_times": {"this_property": ["Our DFT code, r²SCAN+rVV10 single point with Bader charges (12 atoms, 245 k-points, spin-polarised): 56 s on 16 vCPUs (Intel Xeon)."]}}